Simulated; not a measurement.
{"series": "Exchange of hydroxide, oxide or water for HSO₄⁻, and a proton, to give Ti(IV) with 1 × sulfate, at a net charge of q", "what_changes": "the net charge q, by protons", "about": "These values are gathered from the members' own records, and the series may have further members that aren't given here. A pair of members is compared in the methods that have both. The methods disagree on it if two put it in opposite orders, each by more than any stated margin, and it's otherwise too close to tell if one is within that margin. Signs are counted likewise. A percentage is null where the mean size is within the margin. Agreement between methods doesn't show that they're right.", "quantities": [{"quantity": "log₁₀ K of exchange, with 12 outer waters", "methods_and_checks": ["Single points in def2-TZVPD and SMD water, with any CCSD(T) in a local approximation (DLPNO) and near its basis limit, on B3LYP-D4's structures and vibrations of the lowest forms that a learned potential proposed, at 25 °C. Any CCSD(T) has ωB97M-V's outer waters. All methods share their arrangements, which scatter by about 6 kJ/mol a solute, so small differences between members may be chance. We found too few measured constants of this sort to check it. As a rough guide, this is the check of our binding constants. Against 553 binding constants that were measured, or follow from measured constants, ωB97M-V's values with 12 outer waters were 2.5 powers of ten off on average (50% of their mean size), with a mean error of +1.8.", "The local approximation can err more for a metal's oxo ions than for other species. On seven such reactions it was within 0.04 eV of canonical CCSD(T) for four, and off by 1.0, 2.2 and 2.3 powers of ten for the rest, the last being for HMnO₄'s pKa with no outer waters, which it puts at −2.0 against the canonical −4.3 (about 50% off)."], "members": [{"member": "q = +2", "note": "[TiO(H₂O)₅]²⁺ + HSO₄⁻ + H⁺ ⇌ [Ti(SO₄)(H₂O)₅]²⁺ + H₂O. Its record lists a doubt.", "ωB97M-V": -5.5, "PBE0-D3(BJ)": -5.7, "r²SCAN-D4": -2.9}, {"member": "q = 0", "note": "[Ti(OH)₄(H₂O)₂] + HSO₄⁻ + H⁺ ⇌ [TiO(SO₄)(H₂O)₄] + H₂O.", "ωB97M-V": 10.3, "PBE0-D3(BJ)": 9.9, "r²SCAN-D4": 6.6}]}, {"quantity": "log₁₀ K of exchange, with no outer waters", "methods_and_checks": ["Single points in def2-TZVPD and SMD water, with any CCSD(T) in a local approximation (DLPNO) and near its basis limit, on B3LYP-D4's structures and vibrations of the lowest forms that a learned potential proposed, at 25 °C. Each species' form was chosen by ωB97M-V, allowing for outer waters, and so needn't be its lowest without them, or in another method. We found too few measured constants of this sort to check it. As a rough guide, this is the check of our binding constants. Against 553 binding constants that were measured, or follow from measured constants, ωB97M-V's values with no outer waters were 9.3 powers of ten off on average (185% of their mean size), with a mean error of +9.3.", "The local approximation can err more for a metal's oxo ions than for other species. On seven such reactions it was within 0.04 eV of canonical CCSD(T) for four, and off by 1.0, 2.2 and 2.3 powers of ten for the rest, the last being for HMnO₄'s pKa with no outer waters, which it puts at −2.0 against the canonical −4.3 (about 50% off)."], "members": [{"member": "q = +2", "note": "[TiO(H₂O)₅]²⁺ + HSO₄⁻ + H⁺ ⇌ [Ti(SO₄)(H₂O)₅]²⁺ + H₂O. Its record lists a doubt.", "ωB97M-V": -15.2, "PBE0-D3(BJ)": -11.4, "r²SCAN-D4": -9.7, "LC-ωPBE-D3(BJ)": -13.9}, {"member": "q = 0", "note": "[Ti(OH)₄(H₂O)₂] + HSO₄⁻ + H⁺ ⇌ [TiO(SO₄)(H₂O)₄] + H₂O.", "ωB97M-V": 6.4, "PBE0-D3(BJ)": 8.8, "r²SCAN-D4": 6.2, "LC-ωPBE-D3(BJ)": 10.7}]}, {"quantity": "the product's shortest bond from the centre to that ligand, in Å", "methods_and_checks": ["B3LYP-D4 in C-PCM water, with no outer waters. Each species' form was chosen by ωB97M-V, allowing for outer waters, and so needn't be its lowest without them, or in another method."], "members": [{"member": "q = +2", "note": "In [Ti(SO₄)(H₂O)₅]²⁺.", "B3LYP-D4": 1.967}, {"member": "q = 0", "note": "In [TiO(SO₄)(H₂O)₄].", "B3LYP-D4": 1.952}]}]}